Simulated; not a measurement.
{"subject": "Segregation of Au to the coincidence interface of Cu(111) with β-Si3N4(0001)", "series": ["Guests at the coincidence interface of Cu(111) with β-Si3N4(0001), in which the guest changes", "Au at the interfaces of Cu (fcc), in which the other material or the faces that meet changes"], "method": "Plane-wave PAW r²SCAN, at a cutoff of 510 eV, with no spin–orbit coupling, zero-point energy or entropy. The periodic cell has 116 sites and one guest for every 0.50 nm² of the interface, 7.6 Å from its images. Its size is fixed, and its second interface, whose atoms are held, is 14.0 Å away across the Cu. The learned potential PET-MAD proposed forms at the interface from 20 starts. r²SCAN relaxed 6 of those forms, mostly the likeliest to be lowest. The perfect crystal, in a cell of 108 sites, was searched likewise. The starts had the guest both on sites and in holes, and an atom that it replaces goes to the perfect crystal. A guest beside a vacancy wasn't tried, and a large one may lie lower there. Nor was it tried on the sites of the Si3N4 or inside that, where it may lie lower. Relaxations ran to 0.015 eV/Å, looser than the program's default, on 6 k-points with a Gaussian smearing of 0.25 eV. Each energy is a single point on 42 k-points, at a smearing of 0.15 eV, with a search for lower electronic states, extrapolated to no smearing. In those the program solves a few k-points and interpolates to the rest, which isn't its default, and the search's trials take a coarser mesh. The other cells' meshes are about as dense. The other methods are such single points on r²SCAN's lowest structures, scaled to their own volume of Cu: PBEsol (480 eV, lengths × 0.9964) and RPBE (480 eV, lengths × 1.0269). Neighbours are an element's atoms up to 1.25 times as far as its nearest. A segregation energy is a form's energy less that of the guest's lowest form in the perfect crystal, so a negative one means that the interface binds it. Whether the guest would dissolve or precipitate isn't tested.", "known_errors": "In our tests on 6 cases at interfaces, twice the area moved the lowest segregation energy by 0.04 eV on average (8% of the mean size, and at most 0.11 eV), and the change in the work of separation by 0.07 eV on average (8% of the mean size, and at most 0.18 eV). Harder searches on other potentials found a form over 0.05 eV lower, in the bulk or at the interface, in none of 20 random cases, and on the faces in 4 of 20. None of those tests had a compound wire or SiO2. ", "lab_check": "Too few measurements could be compared to pass or fail our segregation energies at interfaces. Against the only one, a loosely measured enthalpy at Al's interface with Al₂O₃, r²SCAN bound the guest too weakly, by 57% of the measured size.", "clean_interface": {"method": "r²SCAN", "surface_cells_of_wire_and_partner": [9, 1], "angle_between_their_shortest_lattice_vectors_deg": 0.0, "wire_strain_percent": 0, "partner_principal_strains_percent": [-0.3, -0.3], "wire_thickness_A": 14.0, "partner_thickness_A": 11.8, "wire_atoms_in_a_full_layer": 9, "wire_atoms_added_at_the_interface": -3, "wires_outer_layers": [{"atoms": 6, "spacing_from_the_partners_first_layer_A": 1.36}], "pairs_across_the_interface": {"Cu-N": {"shortest_A": 2.0, "within_2.44_A": {"pairs_per_nm2": 12.0, "mean_A": 2.01}}, "Cu-Si": {"shortest_A": 2.43, "within_2.92_A": {"pairs_per_nm2": 12.0, "mean_A": 2.51}}}, "work_of_separation_J_m2": 2.74, "parted_face": "The faces keep the interface's own arrangement or number of atoms, so they aren't both perfect.", "work_of_adhesion_against_a_perfect_face_J_m2": 2.17, "work_of_parting_one_layer_within_the_wire_J_m2": 2.68, "found_by": "learned potentials' searches over translations and the number of the wire's atoms, with the lowest forms relaxed in r²SCAN. The orientation and termination were chosen, and the interface was kept sharp."}, "in_the_perfect_crystal": [{"form": "in place of Cu", "r²SCAN": {"site_without_the_guest": {"neighbours": "12 Cu at a mean 2.53 Å", "Voronoi_volume_A3": 11.4}, "guest_to_neighbours_A": {"Cu": [2.6, 2.6, 2.6, 2.6, 2.6, 2.6, 2.6, 2.6, 2.6, 2.6, 2.6, 2.6]}, "guest_Voronoi_volume_A3": 12.4, "largest_move_of_the_host_A": 0.07, "guest_Bader_charge_e": -0.59, "guest_Hirshfeld_moment_muB": 0.0}, "PBEsol": {"guest_Hirshfeld_moment_muB": 0.0}, "RPBE": {"guest_Hirshfeld_moment_muB": 0.0}}], "at_the_interface": [{"form": "in place of Cu, 2.8 Å from the plane (the roomiest site)", "such_places_per_nm2": 6.02, "r²SCAN": {"site_without_the_guest": {"neighbours": "10 Cu at a mean 2.51 Å", "Voronoi_volume_A3": 13.0}, "guest_to_neighbours_A": {"Cu": [2.55, 2.55, 2.56, 2.56, 2.57, 2.6, 2.62, 2.62, 2.65, 2.66], "N": [3.48, 3.77]}, "guest_Voronoi_volume_A3": 14.2, "largest_move_of_the_host_A": 0.13, "guest_Bader_charge_e": -0.51, "guest_Hirshfeld_moment_muB": 0.0, "segregation_energy_eV": -0.23}, "PBEsol": {"guest_Hirshfeld_moment_muB": 0.0}, "RPBE": {"guest_Hirshfeld_moment_muB": 0.0}}, {"form": "in place of Cu, 2.7 Å from the plane", "such_places_per_nm2": 6.02, "r²SCAN": {"site_without_the_guest": {"neighbours": "11 Cu at a mean 2.53 Å", "Voronoi_volume_A3": 12.3}, "guest_to_neighbours_A": {"Cu": [2.49, 2.54, 2.55, 2.58, 2.59, 2.61, 2.63, 2.63, 2.64, 2.65, 2.67]}, "guest_Voronoi_volume_A3": 13.3, "largest_move_of_the_host_A": 0.13, "guest_Bader_charge_e": -0.56, "guest_Hirshfeld_moment_muB": 0.0, "segregation_energy_eV": -0.18}}, {"form": "in place of Cu, 2.7 Å from the plane (the tightest site)", "such_places_per_nm2": 6.02, "r²SCAN": {"site_without_the_guest": {"neighbours": "12 Cu at a mean 2.53 Å", "Voronoi_volume_A3": 11.4}, "guest_to_neighbours_A": {"Cu": [2.56, 2.56, 2.57, 2.58, 2.59, 2.59, 2.59, 2.6, 2.6, 2.61, 2.62, 2.63]}, "guest_Voronoi_volume_A3": 12.3, "largest_move_of_the_host_A": 0.1, "guest_Bader_charge_e": -0.63, "guest_Hirshfeld_moment_muB": 0.0, "segregation_energy_eV": -0.05}}, {"form": "in place of Cu, 0.7 Å from the plane", "such_places_per_nm2": 6.02, "r²SCAN": {"site_without_the_guest": {"neighbours": "1 N at a mean 2.01 Å, 7 Cu at a mean 2.57 Å and 3 Si at a mean 2.94 Å", "Voronoi_volume_A3": 12.8}, "guest_to_neighbours_A": {"N": [2.23], "Cu": [2.51, 2.54, 2.55, 2.62, 2.69, 2.75, 2.82], "Si": [2.54, 3.17]}, "guest_Voronoi_volume_A3": 14.0, "largest_move_of_the_host_A": 0.18, "guest_Bader_charge_e": -0.34, "guest_Hirshfeld_moment_muB": 0.0, "segregation_energy_eV": 0.08}}, {"form": "in place of Cu, 0.7 Å from the plane", "such_places_per_nm2": 6.02, "r²SCAN": {"site_without_the_guest": {"neighbours": "1 N at a mean 2.00 Å, 7 Cu at a mean 2.52 Å and 2 Si at a mean 2.69 Å", "Voronoi_volume_A3": 12.2}, "guest_to_neighbours_A": {"N": [2.26], "Si": [2.4], "Cu": [2.45, 2.55, 2.56, 2.58, 2.6, 2.65, 2.69]}, "guest_Voronoi_volume_A3": 13.4, "largest_move_of_the_host_A": 0.19, "guest_Bader_charge_e": -0.64, "guest_Hirshfeld_moment_muB": 0.0, "segregation_energy_eV": 0.13}}, {"form": "interstitial, 1.3 Å from the plane", "such_places_per_nm2": 6.02, "r²SCAN": {"nearest_site_of_the_clean_cell_A": 1.76, "guest_to_neighbours_A": {"N": [2.27], "Cu": [2.34, 2.42, 2.58, 2.59, 2.7, 2.74, 2.83], "Si": [2.35]}, "guest_Voronoi_volume_A3": 13.5, "largest_move_of_the_host_A": 0.58, "guest_Bader_charge_e": -0.54, "guest_Hirshfeld_moment_muB": 0.0, "segregation_energy_eV": 1.33}}], "lowest_form": {"segregation_energy_eV": {"r²SCAN": -0.23, "PBEsol": -0.2, "RPBE": -0.23}, "agreement": "The methods agree on the sign. In r²SCAN, PBEsol and RPBE the interface binds the guest. They span 0.03 eV, or 13% of the largest."}, "cohesion": {"method": "The cell is parted between its two materials by 13 Å of vacuum, with a dipole correction, and relaxed. The change in the work of separation is the guest's energy on the faces less that in its lowest form at the interface (Rice and Wang's measure), so a positive one strengthens it and a negative one embrittles it. This is ideal brittle parting, with no plasticity, and it matters only as far as the guest gathers there. r²SCAN relaxed 9 of the potential's forms on the faces. Some places that would also draw an added Cu atom out of the perfect crystal aren't counted for an added guest. The two materials stay joined at the cell's second interface.", "lab_check": "This sort missed its lab check, of the sign of a guest's effect on adhesion. With the guest in the lowest form that counted on either face, r²SCAN (in some cases r²SCAN+rVV10) had the right sign in 12 of 13 cases where it lowers a measured adhesion, and in 6 of 11 where it raises one (3 of 11 before we found values on oxides' faces unsound, and stopped counting them). With the guest kept on the wire's face those were 9 of 13 and 9 of 11. Most of the measurements are loose, and a bare face can be far more reactive than a real one.", "doubts": ["Some of these results are doubtful; see the notes after them."], "with_the_guest_on_the_face_of_the_wire": {"form": "in place of Cu, 0.2 Å beyond the outermost plane of the face of Cu", "r²SCAN": {"site_without_the_guest": {"neighbours": "7 Cu at a mean 2.49 Å"}, "guest_to_neighbours_A": {"Cu": [2.58, 2.58, 2.58, 2.58, 2.62, 2.62, 2.65]}, "largest_move_of_the_host_A": 0.06, "guest_Bader_charge_e": -0.5, "guest_Hirshfeld_moment_muB": 0.0, "change_in_work_function_eV": 0.15, "segregation_energy_eV": -0.79}, "PBEsol": {"guest_Hirshfeld_moment_muB": 0.0}, "RPBE": {"guest_Hirshfeld_moment_muB": 0.0}, "change_in_work_of_separation_eV_per_guest": {"r²SCAN": -0.56, "PBEsol": -0.51, "RPBE": -0.44}}, "with_the_guest_on_the_face_of_the_other_material": {"form": "added, 1.0 Å beyond the outermost plane of the face of Si3N4", "r²SCAN": {"guest_to_neighbours_A": {"N": [2.06], "Si": [2.32]}, "largest_move_of_the_host_A": 1.3, "guest_Bader_charge_e": -0.14, "guest_Hirshfeld_moment_muB": 0.43, "change_in_work_function_eV": -0.44}, "PBEsol": {"guest_Hirshfeld_moment_muB": 0.41}, "RPBE": {"guest_Hirshfeld_moment_muB": 0.39}}, "notes_on_the_results": {"doubts": ["The clean Cu parts more easily within itself, so this isn't where the joint would break, and its own atoms may also gain by staying on the other face.", "So its faces are metastable, and the value of a guest that disturbs them is unsure by up to about 0.7 eV.", "The bare Si3N4 is rough and soft. "]}}, "structure": {"about": "The lowest form at the interface, relaxed in r²SCAN, in Å, from the guest outwards. The interface is normal to z.", "cell": [[7.585, 0.0, 0.0], [-3.792, 6.569, 0.0], [0.0, 0.0, 25.863]], "atoms": "Au 0.00 0.00 0.00; Cu -2.54 0.00 -0.15; Cu -1.25 2.21 -0.16; Cu -1.25 -2.24 -0.07; Cu 1.35 -0.77 2.04; Cu 1.33 2.20 -0.07; Cu 1.34 -2.22 -0.08; Cu 2.62 -0.04 -0.08; Cu -1.24 0.72 -2.20; Cu 1.33 0.72 -2.18; Cu 0.05 -1.50 -2.20; Cu 0.00 -2.83 1.95; N -1.17 0.69 3.20; Si -0.90 -1.04 3.32; Cu -2.49 -1.49 -2.16; Cu 0.06 2.91 -2.18; Cu 2.77 1.43 1.95; Cu 2.58 -1.48 -2.19; N 1.54 0.71 3.37; Si 0.19 1.79 3.32; Cu -3.74 2.18 -0.08; Cu -3.76 0.72 -2.19; Cu -2.49 2.91 -2.18; Cu 3.82 -2.21 -0.08; Cu -1.21 -0.75 -4.23; Cu 0.05 1.43 -4.23; Cu 2.61 -3.06 1.96; Cu 3.97 -0.72 1.96; Cu 1.31 -0.75 -4.25; N -2.52 -1.65 3.36; Si -2.81 1.31 3.32; N -0.15 -1.52 4.83; Cu -2.47 1.44 -4.24; Cu 0.05 -2.94 -4.24; Cu 2.58 1.44 -4.24; N -2.54 3.02 3.35; Si 2.40 0.22 4.79; N 0.22 2.68 4.83; Si 1.24 -2.56 4.78; N 2.61 -1.50 4.69; Cu 2.59 -2.95 -4.25; Cu 3.86 -0.75 -4.25; N -3.60 0.90 4.83; Cu -5.01 2.90 -2.16; Cu 5.06 -3.08 1.96; Cu 0.05 -0.02 -6.33; N -1.17 0.69 6.23; Si -0.98 -1.03 6.26; Si 0.21 1.72 6.26; N 1.61 0.70 6.26; Si 4.22 -2.17 4.78; Cu -1.19 -2.21 -6.28; Cu 1.32 2.16 -6.28; Cu -2.45 -0.02 -6.33; Cu -1.20 2.14 -6.33; Cu 1.32 -2.23 -6.30; Cu 2.59 -0.02 -6.30; N -2.56 -1.73 6.26; Si -2.76 1.37 6.26; Cu 5.12 -2.94 -4.23; N -2.57 3.09 6.26; Cu -3.72 2.15 -6.28; Cu 3.87 -2.22 -6.29; N -0.17 -1.52 7.72; Si 2.42 0.22 7.71; N 0.23 2.66 7.72; Si 1.23 -2.53 7.71; N 2.62 -1.50 7.69; Cu 1.30 0.72 -8.34; Cu 0.07 -1.48 -8.36; N -3.59 0.92 7.72; Cu -1.19 0.69 -8.64; Cu -2.41 -1.48 -8.34; Cu 0.07 2.87 -8.36; Cu 2.61 -1.49 -8.32; Si 4.20 -2.19 7.71; Cu -2.46 2.84 -8.34; Cu -3.70 0.69 -8.36; N -1.18 0.69 9.17; Si -0.98 -1.02 9.17; N 1.61 0.71 9.16; Si 0.21 1.72 9.17; N -2.56 -1.73 9.16; Si -2.76 1.37 9.17; N -2.58 3.10 9.16; Cu -4.98 2.88 -8.30; Cu 1.35 -0.65 -10.33; Cu 2.56 1.44 -10.31; N -0.17 -1.51 10.62; Cu 0.09 -3.02 -10.31; Cu -1.11 -0.84 -10.69; Cu 0.11 1.51 -10.69; Si 2.42 0.22 10.61; N 0.22 2.66 10.62; Si 1.22 -2.53 10.61; N 2.61 -1.50 10.63; Cu 2.51 -3.02 -10.33; Cu -2.54 1.40 -10.69; Cu 3.98 -0.83 -10.33; N -3.59 0.92 10.62; Si 4.20 -2.19 10.61; Cu 5.19 -2.93 -10.31; N 1.59 0.71 12.05; Si -0.97 -1.02 12.10; N -1.18 0.69 12.14; Si 0.20 1.73 12.10; N -0.16 -1.51 -12.33; N -2.55 -1.72 12.05; Si -2.77 1.37 12.10; Si 2.42 0.26 -12.37; N 0.22 2.67 -12.33; Si 1.19 -2.54 -12.37; N -2.58 3.08 12.05; N 2.61 -1.50 -12.37; N -3.60 0.91 -12.33; Si 4.23 -2.21 -12.37"}, "run_times": ["relaxations with the learned potential PET-MAD, which propose the guest's sites, 3 runs (108 to 116 atoms): 141 to 204 s each on 16 vCPUs (AMD EPYC, Intel Xeon).", "r²SCAN relaxation, 26 runs (108 to 117 atoms): 95 to 950 s each on 8 vCPUs (AMD EPYC, AMD EPYC 9755, Intel Xeon).", "r²SCAN single point, with a search for lower electronic states, in the DFT code, 3 runs (108 to 116 atoms): 29 to 62 s each on one H200.", "r²SCAN single point, with a search for lower electronic states, in the DFT code, 7 runs (108 to 117 atoms): 458 to 1,716 s each on 16 vCPUs (AMD EPYC, Intel Xeon).", "PBEsol stresses of the perfect crystal, for its lattice, in the DFT code (1 atoms): 4 s on 16 vCPUs (AMD EPYC).", "PBEsol single point, with a search for lower electronic states, in the DFT code, 2 runs (108 to 116 atoms): 506 to 638 s each on 16 vCPUs (Intel Xeon).", "PBEsol single point, with a search for lower electronic states, in the DFT code, 2 runs (108 to 116 atoms): 22 to 25 s each on one H200.", "RPBE stresses of the perfect crystal, for its lattice, in the DFT code (1 atoms): 5 s on 16 vCPUs (AMD EPYC).", "RPBE single point, with a search for lower electronic states, in the DFT code, 2 runs (108 to 116 atoms): 343 to 527 s each on 16 vCPUs (Intel Xeon).", "RPBE single point, with a search for lower electronic states, in the DFT code, 4 runs (108 to 117 atoms): 27 to 39 s each on one H100.", "RPBE single point, with a search for lower electronic states, in the DFT code, 2 runs (116 atoms): 24 to 31 s each on one H200.", "r²SCAN relaxation (117 atoms): 30 s on one H100.", "r²SCAN single point, with a search for lower electronic states, in the DFT code, 3 runs (116 to 117 atoms): 42 to 45 s each on one H100.", "PBEsol single point, with a search for lower electronic states, in the DFT code, 4 runs (116 to 117 atoms): 29 to 35 s each on one H100."]}